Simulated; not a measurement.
{"formula": "Bi(SeO3)Cl", "space_group": "P2_12_12_1", "property": "Seebeck coefficient against doping and temperature", "of": {"carriers": "electrons"}, "method": {"name": "Boltzmann equation at a constant relaxation time, on r²SCAN's bands with spin–orbit coupling", "program": "The DFT code and BoltzTraP2 26.3.1", "known_error": "In our only tests with gaps over 1 eV in r²SCAN, on three oxides and TiCoSb, whose gaps reach 2.2 eV, it fell short of all 14 measured coefficients, typically by a third. Our checks add no k-points between the lines that a note describes, so a value can occasionally be off by several times what they show, above all where many bands cross near an edge, as in a supercell."}, "notes": ["Each mass is that of one parabolic band with as many electrons and the same conductivity or Seebeck coefficient.", "The values without an axis are for grains of all orientations side by side.", "While one sign of carrier conducts, the coefficient depends on how the relaxation time changes with energy, and not on its length. The second set of values has scattering in proportion to the density of states, which in doped crystals missed measurements by more, nearly always falling short, and sometimes had the wrong sign.", "The highest power factor is sought among the dopings of 10¹⁷ to 10²¹ per cm³ that give the coefficient the carriers' own sign, and leave the Fermi level within 0.5 eV of the gap.", "Doping only moves the Fermi level in the static crystal's bands, which is crude at 10²¹ per cm³. Phonon drag and polarons are left out, and whether the crystal can be so doped or so heated isn't calculated.", "The remaining notes are on the crystal's structure and ground state.", "With spin–orbit coupling a gap in r²SCAN is usually too narrow, so it needn't be nearer the real one than the gap without."], "values": {"net_doping_per_cm3": [1e+18, 1e+19, 1e+20, 1e+21], "seebeck_coefficient_microvolt_per_K": {"300 K": [-636, -439, -254, -104], "600 K": [-736, -537, -341, -152], "900 K": [-773, -575, -377, -180]}, "seebeck_coefficient_with_scattering_by_density_of_states_microvolt_per_K": {"300 K": [-528, -331, -149, -62], "600 K": [-662, -464, -272, -116], "900 K": [-728, -530, -334, -154]}, "seebeck_coefficient_by_axis_microvolt_per_K": {"a": {"300 K": [-617, -421, -237, null], "600 K": [-712, -514, -317, null], "900 K": [-750, -552, -354, -158]}, "b": {"300 K": [-631, -434, -251, -121], "600 K": [-760, -562, -367, -186], "900 K": [-810, -612, -414, -221]}, "c": {"300 K": [-643, -446, -260, -103], "600 K": [-732, -533, -336, -143], "900 K": [-761, -562, -364, -164]}}, "conductivity_over_relaxation_time_1e18_per_ohm_m_s": {"300 K": [0.011, 0.11, 1.1, 8.0], "600 K": [0.0079, 0.079, 0.78, 6.7], "900 K": [0.0064, 0.064, 0.63, 5.7]}, "conductivity_over_relaxation_time_by_axis_1e18_per_ohm_m_s": {"a": {"300 K": [0.0061, 0.06, 0.55, null], "600 K": [0.0036, 0.035, 0.34, null], "900 K": [0.0026, 0.026, 0.25, 2.1]}, "b": {"300 K": [0.0076, 0.076, 0.7, 5.1], "600 K": [0.0057, 0.057, 0.56, 5.2], "900 K": [0.0053, 0.053, 0.53, 5.2]}, "c": {"300 K": [0.021, 0.21, 2.0, 15], "600 K": [0.015, 0.14, 1.4, 12], "900 K": [0.011, 0.11, 1.1, 9.8]}}, "fermi_level_above_the_conduction_band_bottom_eV": {"300 K": [-0.12, -0.06, 0.0, 0.09], "600 K": [-0.31, -0.2, -0.08, 0.07], "900 K": [-0.53, -0.35, -0.17, 0.03]}, "conductivity_mass_in_electron_masses": {"300 K": [2.5, 2.5, 2.6, 3.5], "600 K": [3.6, 3.6, 3.6, 4.2], "900 K": [4.4, 4.4, 4.5, 4.9]}, "seebeck_mass_in_electron_masses": {"300 K": [3.0, 3.0, 3.3, 3.8], "600 K": [3.3, 3.3, 3.3, 3.1], "900 K": [2.9, 2.9, 2.9, 2.7]}, "highest_power_factor_over_relaxation_time_1e10_W_per_m_K2_s": {"300 K": 9.7, "600 K": 16, "900 K": 19}, "doping_at_that_power_factor_per_cm3": {"300 K": 5e+20, "600 K": 7e+20, "900 K": 9e+20}, "seebeck_coefficient_at_that_power_factor_microvolt_per_K": {"300 K": -147, "600 K": -180, "900 K": -187}, "gap_of_these_bands_eV": 3.36}, "structure": {"cell": {"a": 6.537, "b": 7.998, "c": 8.651}, "sites": [["Bi", "4a", 0.0347, 0.1947, 0.3274], ["Se", "4a", 0.1546, 0.0935, 0.9494], ["Cl", "4a", 0.2477, 0.5175, 0.8553], ["O", "4a", 0.1174, 0.8887, 0.3531], ["O", "4a", 0.1693, 0.8789, 0.9653], ["O", "4a", 0.2346, 0.1549, 0.1286]], "relaxed_in": "r²SCAN", "starting_structure": "a calculated one from the Materials Project"}, "ground_state": {"method": "r²SCAN", "program": "dft", "energy_above_hull_meV_per_atom": 0, "magnetic_order": "none"}, "notes_on_the_results": {"notes": ["The bands have a gap of 3.36 eV, against a gap of 3.97 eV without spin–orbit coupling.", "Within 0.3 eV of their bottom, the conduction bands have minima at a point near k = (0.27, 0, 0) (2 valleys, in one spin–orbit branch), at Γ (one valley, in one spin–orbit branch, 0.05 eV higher), at a point near k = (0, 0.5, 0.25) (2 valleys, 0.06 eV higher), at the zone-boundary point k = (0.5, 0.5, 0) (one valley, 0.12 eV higher) and further off at other points. Here k is in the reciprocal axes of the conventional cell. Valleys with a barrier of under 15 meV between them count as one. Where the coupling parts the spins, a valley that is named for a point may lie beside it. Where two bands cross, the interpolation can make the crossing look like a valley.", "The sums count the calculated bands' states within 1.2 eV of the band edges, with BoltzTraP2's limit on the Fermi function's argument (fd._FD_XMAX) set to 60. For the second set, our script finds the mean squared velocity at each energy in bins of 0.005 meV, on up to eight randomly shifted k-meshes.", "BoltzTraP2 interpolated the bands from 307 k-points that symmetry leaves distinct, and misses further points near the edges by about 1 meV. The crystal's lattice planes lie up to 8.7 Å apart, so each k-point near a band edge was put on a line of 12 across the zone, at right angles to those planes. As a check, the sums were repeated with lines of half as many, and with a Fourier series that is smoother from one line to the next, each time with other random shifts. That changes the given tables of Seebeck coefficients and conductivities by 5% or less, with a coefficient's size taken as at least 86 μV/K and at most 500. Any that it changes by over 5%, or doesn't give, is null, as is an axis's coefficient wherever its conductivity is. So is any mass or power factor that rests on one, or itself changes by over 10%, or whose best doping isn't settled.", "The remaining notes are on the crystal's structure and ground state.", "Without spin–orbit coupling, a wide gap in r²SCAN of an oxide of Bi is typically within about 10% of the measured edge of absorption."]}, "run_times": {"this_property": ["r²SCAN+SOC single point with band energies, 3 runs (24 atoms, 24 k-points): from 15 s (bands at 4 k-points) to 91 s (bands at 96 k-points) on 16 vCPUs (AMD EPYC), summing to 2.2 min.", "r²SCAN+SOC single point with band energies, 2 runs (24 atoms, 24 k-points): 2.5 min (bands at 107 k-points) and 5.9 min (bands at 108 k-points) on 16 vCPUs (Intel Xeon).", "BoltzTraP2, band interpolation and Boltzmann transport, 3 runs (24 atoms, 40 bands): from 36 s to 41 s (both of those: 307 irreducible k-points) on 4 vCPUs (AMD EPYC), summing to 1.9 min.", "BoltzTraP2, band interpolation and search for valleys (24 atoms, 40 bands, 98 irreducible k-points): 4 s on 4 vCPUs (AMD EPYC).", "Together these used 3.0 vCPU-hours."]}}